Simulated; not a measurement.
{"formula": "BaSrMg2Si2", "space_group": "P4mm", "property": "shifts of the vibrations at Γ with pressure", "method": {"name": "harmonic modes at Γ, from force constants by perturbation theory in r²SCAN, in cells with 2% less and more volume, with the shape and atoms relaxed", "program": "The DFT code, with our own scripts for the modes and their slopes", "known_error": "In our only test on a metal, Sb, the slope was nearly twice the measured one, while in 14 insulators without moments, half of 62 measured slopes, all under 10 cm⁻¹ per GPa, were met within 0.4."}, "notes": ["A Grüneisen parameter is −d ln ν/d ln V, and a slope is that times the frequency over the bulk modulus, both at zero pressure and 0 K.", "In our tests, two codes' Grüneisen parameters differed by up to 0.15 for lines above 170 cm⁻¹, and mostly by up to 0.4 for those from 90 to 150, and none under 90 was compared. For a line near 90 cm⁻¹ that pressure softens fast, they were −5.9 and −4.4.", "In our tests on 20 non-magnetic metals in r²SCAN, 1.5 times the k-points along each axis changed the highest line's Grüneisen parameter by 3% or less in 18, and by 10 and 14% in the other two.", "The k-points can move a metal's low modes far: in our tests a denser mesh raised one by half in one metal, and made a large imaginary one real in another."], "caution": "Some of these results are doubtful; see the notes after them.", "structure": {"cell": {"a": 4.596, "c": 7.728}, "sites": [["Ba", "1a", 0, 0, 0], ["Sr", "1b", 0.5, 0.5, 0.3254], ["Mg", "2c", 0.5, 0, 0.6562], ["Si", "1a", 0, 0, 0.4457], ["Si", "1b", 0.5, 0.5, 0.863]], "relaxed_in": "r²SCAN", "starting_structure": "a calculated one from the Open Quantum Materials Database"}, "values": {"highest_mode_slope_cm-1_per_GPa": 5.5, "highest_mode_gruneisen_parameter": 0.75, "least_gruneisen_parameter_of_modes_from_50_cm-1": 0.75, "modes": [{"frequency_cm-1": 87, "symmetry": "E", "allowed_in": "Raman and infrared", "gruneisen_parameter": 1.3, "slope_cm-1_per_GPa": 2.8, "kinetic_energy_and_motion": "Sr 51%, Ba 46%"}, {"frequency_cm-1": 102, "symmetry": "A1", "allowed_in": "Raman and infrared", "gruneisen_parameter": 1.6, "slope_cm-1_per_GPa": 4.0, "kinetic_energy_and_motion": "Sr 63%, Ba 36%"}, {"frequency_cm-1": 127, "symmetry": "E", "allowed_in": "Raman and infrared", "gruneisen_parameter": 1.3, "slope_cm-1_per_GPa": 4.2, "kinetic_energy_and_motion": "Si 34%, Mg 33%, Sr 22%"}, {"frequency_cm-1": 145, "symmetry": "A1", "allowed_in": "Raman and infrared", "gruneisen_parameter": 2.4, "slope_cm-1_per_GPa": 8.7, "kinetic_energy_and_motion": "Si 56%, Ba 22%"}, {"frequency_cm-1": 182, "symmetry": "E", "allowed_in": "Raman and infrared", "gruneisen_parameter": 1.18, "slope_cm-1_per_GPa": 5.4, "kinetic_energy_and_motion": "Si 83%, Mg 16%"}, {"frequency_cm-1": 223, "symmetry": "B1", "allowed_in": "Raman", "gruneisen_parameter": 0.89, "slope_cm-1_per_GPa": 5.0, "kinetic_energy_and_motion": "Mg 100%; stretches Mg–Si"}, {"frequency_cm-1": 236, "symmetry": "E", "allowed_in": "Raman and infrared", "gruneisen_parameter": 1.48, "slope_cm-1_per_GPa": 8.7, "kinetic_energy_and_motion": "Mg 55%, Si 45%; stretches Mg–Si"}, {"frequency_cm-1": 238, "symmetry": "A1", "allowed_in": "Raman and infrared", "gruneisen_parameter": 1.31, "slope_cm-1_per_GPa": 7.8, "kinetic_energy_and_motion": "Si 99%"}, {"frequency_cm-1": 262, "symmetry": "E", "allowed_in": "Raman and infrared", "gruneisen_parameter": 1.34, "slope_cm-1_per_GPa": 8.8, "kinetic_energy_and_motion": "Mg 80%, Si 19%; stretches Mg–Si"}, {"frequency_cm-1": 296, "symmetry": "A1", "allowed_in": "Raman and infrared", "gruneisen_parameter": 0.75, "slope_cm-1_per_GPa": 5.5, "kinetic_energy_and_motion": "Mg 71%, Si 27%; stretches Mg–Si"}], "bulk_modulus_GPa": 40, "percent_change_of_axes_for_1_percent_of_volume": {"a": 0.27, "c": 0.46}}, "ground_state": {"method": "r²SCAN", "program": "dft", "energy_above_hull_meV_per_atom": 9, "magnetic_order": "none"}, "notes_on_the_results": {"notes": ["If it's really a metal, free electrons largely hide the infrared lines.", "A separate calculation of its harmonic spectrum, by frozen waves, found no imaginary mode at its own wavevectors."]}, "run_times": {"this_property": ["r²SCAN relaxation in a fixed cell, 5 runs (6 atoms, 512 k-points): from 10 s (3 steps) to 37 s (4 steps) on 16 vCPUs (Intel Xeon), summing to 97 s.", "r²SCAN DFPT Γ-point phonons with their ground state, 3 runs (6 atoms, 512 k-points): 4.1 to 5.2 min each on 16 vCPUs (Intel Xeon), summing to 14 min.", "Together these used 4.1 vCPU-hours."]}}